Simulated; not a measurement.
{"series": "A molecule breaks one of a surface atom's bonds (the etchant: HBr; the proton's relay: none; the surface: Si(100)-(2×1), with one NH₂ and one H on each dimer, and every NH₂ on the same side of the row; the site: 1; the atom's end groups: (NH₂); the atom's bonds to the solid: 3; the kind of bond: one to the solid)", "what_changes": "the bond", "about": "These values are gathered from the members' own records, and the series may have further members that aren't given here. A pair of members is compared in the methods that have both. The methods disagree on it if two put it in opposite orders, each by more than any stated margin, and it's otherwise too close to tell if one is within that margin. Signs are counted likewise. A percentage is null where the mean size is within the margin. Agreement between methods doesn't show that they're right.", "quantities": [{"quantity": "the adsorption energy, in eV", "methods_and_checks": ["Plane-wave PAW DFT on slabs in VASP 6.6.1, with no zero-point terms. A learned potential proposed the structures, r²SCAN+rVV10 converged them, and any other method is a single point on those. Where 17 saddles from the same search were set against experiments, mostly for small molecules on silicon and metals, r²SCAN+rVV10's energy from the gas was off by 0.38 eV on average (70% of their mean size), and too low in 16. Against seven measured activation energies of eliminations from silanes, halodisilanes and germanes in the gas, r²SCAN+rVV10 with zero-point terms was off by 0.18 eV on average (8%), and missed our mark on the changes between like reactions (0.28 eV off, or about 100% of their mean size). On those molecules ωB97M-V (7%) and CCSD(T) (5%) met our marks. The highest step of one atom's removal didn't predict the measured activation energies of eight whole etches of Si and SiO₂, and missed our mark. Three of those, all by halogens or their atoms, had a stage for which no path to a stable product was found, and the other five were off by 0.8 eV on average (about 80%). These checks, and any counts of repeated searches, are from calculations in our DFT code, another code. The quickest 26 of 28 steps that were searched afresh in both codes had the same sort of outcome, though in one a search found only a part of the path. Their r²SCAN+rVV10 barriers and other energies differed by a mean 0.018 eV (under 2%), and by at most 0.05 eV but for two reaction energies (0.13 and 0.28 eV), whose searches probably found different products. The other 2 weren't compared. RPBE has no dispersion term, so can put a state that dispersion binds, as it does a large adsorbed molecule, far too high. The methods' agreement is therefore also counted without it. A value “on a cluster” is a hybrid's on the slab, corrected to the named method on a cluster that is cut from it, and so isn't independent of that hybrid's."], "members": [{"member": "to *Si (a back bond)", "note": "Its own record lists a doubt. In its adsorbed complex a proton is shared or has passed to a base.", "r²SCAN+rVV10": -1.08, "HSE06-D3(BJ)": -1.13, "rev-vdW-DF2": -1.06, "RPBE": -0.5, "ωB97M-V on a cluster": -1.02}, {"member": "to *SiH (a dimer bond)", "note": "Its own record lists a doubt. In its adsorbed complex a proton is shared or has passed to a base.", "r²SCAN+rVV10": -1.07, "HSE06-D3(BJ)": -1.13, "rev-vdW-DF2": -1.06, "RPBE": -0.5, "ωB97M-V on a cluster": -1.02}], "agreement": {"margin": 0.03, "all methods but RPBE and ωB97M-V on a cluster": {"on_each_member's_sign": {"agree": 2, "disagree": 0}, "on_each_pair's_order": {"agree": 0, "disagree": 0, "too_close_to_tell": 1}}, "all methods": {"on_each_member's_sign": {"agree": 2, "disagree": 0}, "on_each_pair's_order": {"agree": 0, "disagree": 0, "too_close_to_tell": 1}}, "HSE06-D3(BJ) against r²SCAN+rVV10": {"on_each_member's_sign": {"agree": 2, "disagree": 0}, "on_each_pair's_order": {"agree": 0, "disagree": 0, "too_close_to_tell": 1}, "mean_difference": -0.055, "mean_absolute_difference_as_percent_of_the_mean_size": 5.1, "mean_absolute_difference_in_changes_between_members_as_percent_of_their_mean_size": null}, "rev-vdW-DF2 against r²SCAN+rVV10": {"on_each_member's_sign": {"agree": 2, "disagree": 0}, "on_each_pair's_order": {"agree": 0, "disagree": 0, "too_close_to_tell": 1}, "mean_difference": 0.015, "mean_absolute_difference_as_percent_of_the_mean_size": 1.4, "mean_absolute_difference_in_changes_between_members_as_percent_of_their_mean_size": null}, "RPBE against r²SCAN+rVV10": {"on_each_member's_sign": {"agree": 2, "disagree": 0}, "on_each_pair's_order": {"agree": 0, "disagree": 0, "too_close_to_tell": 1}, "mean_difference": 0.575, "mean_absolute_difference_as_percent_of_the_mean_size": 53.5, "mean_absolute_difference_in_changes_between_members_as_percent_of_their_mean_size": null}, "ωB97M-V on a cluster against r²SCAN+rVV10": {"on_each_member's_sign": {"agree": 2, "disagree": 0}, "on_each_pair's_order": {"agree": 0, "disagree": 0, "too_close_to_tell": 1}, "mean_difference": 0.055, "mean_absolute_difference_as_percent_of_the_mean_size": 5.1, "mean_absolute_difference_in_changes_between_members_as_percent_of_their_mean_size": null}}}]}